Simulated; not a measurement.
{"material": "amorphous SiO₂/largely crystalline HfO₂ with an oxide layer of 50% Nb and 50% Tm", "family": "dipole layers between amorphous silica and largely crystalline hafnia", "design": {"dopant": "Tm", "codopant": "Nb", "share": 50}, "added_cations_1e14_per_cm2": {"Nb": 3.63, "Tm": 3.63}, "method": "Learned potentials made this structure. NEP89 quenched the two films, and PET-MAD relaxed them, and then, with every mass set to 25 u, melted the middle of the stack at 5000 K, held it at 3200 K for 4.5 ps, cooled it to 1400 K in 9 ps and then to 100 K, and relaxed it. r²SCAN in our DFT code at 500 eV (PAW, Γ point, dipole correction) then relaxed it for up to 12 steps, towards 0.12 eV/Å. Atoms tagged 0 stayed where the potentials put them, and those tagged 2 moved as one body. The undoped stacks' and crystalline oxides' values were calculated beforehand in our DFT code, with the same PAW files. A threshold shift is the vacuum step of a blank, which is the same stack with a layer of HfO₂, less this stack's. The learned potential is poor for open 4f shells, so it melted Lu in place of Tm, and only the DFT relaxation tells the two apart. There Tm is trivalent, with its 4f electrons held in the core, so their levels are left out of the gap.", "check_against_measurements": "This method missed its check: for six elements, differences between mean shifts were 0.32 V off, where 0.25 was allowed and predicting no change gives 0.44. That supports a large change's direction, and not its size. The other quantities are unchecked. No measured shift was compared for Nb. No measured shift was compared for Tm.", "limits": "There is no silicon channel, gate metal or fixed charge, and the layer was put at the interface by hand. The potentials have no explicit long-range electrostatics. PET-MAD's energies favour large dipoles more than r²SCAN's do, so it probably exaggerates differences between layers. The slab's free faces can set its gap. The melt's height is fixed by an assumed volume for each oxide, which the added thickness mostly repeats.", "note": "This is one small glass. Its step scatters from glass to glass by 0.6 to 1.2 V, depending on the layer, so only the mean of many is a prediction. A state's shares are as our DFT code divides it among the atoms, and another division would give other shares.", "caution": "Some of these results are doubtful; see the notes after them.", "zero_of_the_shifts": "The blank only adds HfO₂ to HfO₂, which should shift nothing, yet its vacuum step lies 0.26 ± 0.05 V from that of the stack with no layer, for an unknown cause. So the zero of these shifts is unsure by about that much, and those from the blank were mostly more negative than the measured ones. This layer's mean shift is negative from the blank and positive from the stack with no layer, so the calculation doesn't show which way it moves a threshold.", "threshold_shift_of_all_cells_V": {"mean": -0.153, "standard_error": 0.073, "cells": 128, "mean_from_the_stack_with_no_layer": 0.112}, "r2SCAN": {"vacuum_step_hafnia_less_silica_eV": -0.242, "slab_gap_eV": 3.237, "highest_filled_state_shares": {"Si": 0.0, "O": 0.95, "Hf": 0.05, "Nb": 0.0, "Tm": 0.0}, "lowest_empty_state_shares": {"Si": 0.0, "O": 0.3, "Hf": 0.04, "Nb": 0.65, "Tm": 0.0}, "threshold_shift_V": -1.61, "largest_force_left_eV_per_angstrom": 0.095, "dopants": {"Nb": {"effective_coordination_number": 4.66, "oxygen_bond_angstrom": 1.922, "share_of_its_oxygens_on_Si": 0.26, "share_of_its_oxygens_on_Hf": 0.53}, "Tm": {"effective_coordination_number": 5.97, "oxygen_bond_angstrom": 2.257, "share_of_its_oxygens_on_Si": 0.17, "share_of_its_oxygens_on_Hf": 0.7}}, "Si_O_Si_bridges": 45, "oxygens_on_one_Si": 6, "O_O_bonds": 0}, "structure_from_the_learned_potentials": {"cell_angstrom": [10.5, 10.5, 29.0], "elements": "Si Si Si O O O O O Si O O O O O O O O O Si O Si O O O Si O O O O O Si O Si O O Si Si O Si Si Si O O O Si O O O Si O O Si O Si Si O O O O O O O O Si O O O Si Si O Si Si Hf O O Hf Hf O Hf O O O O O O Hf O Hf O Hf Hf O O Hf Hf O O O O Hf O O Hf O O O O Hf Hf Hf O Hf O O O O O Hf O O O O O Hf O Hf Hf O Hf O O O Hf O Hf O O O O O Hf O O O O O O O O O Nb O Tm Tm O O Nb Nb Nb O Tm O O O O Tm O O", "tags": "101000110010010110110100101010110101100011110110011011010001100101011000122122212221121222221212122211121121112211112121112121221111222221211121111111111111111111111111", "positions_angstrom": [[5.374, 9.378, 10.329], [5.356, 6.507, 5.665], [5.531, 1.598, 9.005], [4.18, 5.397, 5.504], [1.628, 4.806, 5.432], [1.114, 8.47, 7.599], [4.917, 2.37, 10.303], [4.953, 3.623, 12.698], [8.049, 5.33, 5.877], [6.78, 2.412, 8.33], [0.328, 1.408, 12.412], [6.089, 2.103, 5.813], [2.906, 4.525, 7.728], [3.088, 1.88, 12.187], [0.042, 10.028, 5.8], [8.693, 2.831, 12.295], [4.666, 6.219, 12.594], [6.75, 5.894, 5.072], [2.742, 5.611, 8.964], [6.087, 9.233, 11.756], [1.043, 8.726, 6.007], [5.614, 8.004, 9.515], [2.514, 9.02, 5.448], [9.442, 9.755, 8.133], [0.392, 1.727, 9.35], [4.476, 9.098, 7.351], [5.683, 1.136, 12.537], [7.927, 3.803, 6.385], [2.029, 9.96, 12.21], [8.487, 1.21, 6.582], [0.045, 4.679, 10.184], [1.637, 1.023, 10.141], [0.017, 8.71, 8.757], [1.242, 5.703, 9.669], [3.513, 2.834, 5.791], [1.781, 1.024, 11.784], [9.292, 1.414, 11.793], [0.571, 7.324, 5.346], [4.574, 1.642, 6.164], [4.758, 7.742, 8.185], [4.668, 2.246, 11.92], [9.517, 1.301, 10.162], [6.002, 0.146, 9.556], [8.224, 0.292, 12.28], [0.358, 5.767, 5.786], [0.647, 3.265, 9.734], [0.928, 8.964, 10.089], [5.62, 6.753, 7.248], [9.351, 6.058, 8.311], [3.731, 9.51, 10.32], [9.148, 4.871, 9.352], [4.083, 9.208, 5.77], [3.586, 5.341, 10.355], [3.256, 6.028, 11.815], [9.804, 0.37, 7.004], [9.604, 7.429, 9.132], [4.896, 7.964, 5.046], [0.142, 5.61, 7.406], [4.504, 1.344, 7.769], [2.48, 7.484, 11.516], [7.053, 5.11, 13.106], [0.369, 1.413, 7.709], [4.37, 0.25, 5.347], [5.444, 5.031, 13.396], [9.456, 5.36, 5.05], [10.105, 5.037, 11.681], [3.315, 7.041, 8.352], [2.336, 8.991, 10.938], [6.699, 10.375, 12.755], [8.207, 6.273, 7.197], [3.06, 4.377, 6.105], [7.349, 2.369, 6.794], [7.995, 2.628, 16.822], [9.896, 5.224, 23.898], [6.4, 8.031, 23.953], [8.055, 0.342, 19.795], [1.15, 9.182, 23.522], [9.898, 10.474, 23.899], [8.147, 3.932, 23.527], [1.164, 8.821, 17.23], [1.148, 7.712, 22.132], [1.146, 5.188, 21.94], [2.897, 5.225, 23.894], [1.347, 7.661, 14.276], [4.997, 0.175, 17.985], [2.898, 1.349, 22.424], [10.24, 5.344, 14.165], [8.15, 9.181, 23.527], [6.395, 2.782, 23.954], [6.397, 1.345, 22.429], [1.148, 3.932, 23.522], [8.146, 2.461, 22.14], [6.109, 1.034, 20.368], [2.899, 6.599, 22.424], [10.168, 10.244, 16.88], [4.656, 10.438, 21.941], [4.723, 7.908, 18.736], [2.899, 8.035, 23.949], [4.653, 5.189, 21.942], [4.648, 3.932, 23.524], [6.55, 6.604, 20.368], [2.994, 6.549, 20.299], [2.467, 7.34, 18.409], [8.149, 7.712, 22.138], [8.877, 7.548, 13.323], [8.309, 3.622, 15.004], [8.147, 5.185, 21.944], [4.74, 5.853, 19.657], [9.888, 5.683, 17.486], [1.435, 0.27, 19.841], [4.651, 7.713, 22.136], [9.896, 1.346, 22.426], [6.542, 6.034, 18.021], [6.705, 9.201, 19.86], [3.356, 2.553, 17.385], [4.186, 9.168, 15.585], [8.147, 10.436, 21.944], [2.188, 8.957, 15.49], [6.397, 5.222, 23.901], [8.874, 9.571, 18.395], [7.598, 1.911, 18.665], [9.205, 9.499, 15.404], [1.146, 10.438, 21.94], [1.346, 2.327, 16.509], [9.901, 8.034, 23.95], [7.388, 7.827, 18.589], [4.652, 9.182, 23.524], [1.146, 2.461, 22.132], [7.653, 4.954, 19.699], [2.836, 7.059, 16.302], [8.872, 6.554, 19.224], [0.645, 4.318, 16.582], [6.399, 6.596, 22.428], [4.649, 2.463, 22.134], [9.897, 6.597, 22.425], [6.398, 10.472, 23.902], [2.899, 10.475, 23.892], [4.734, 1.371, 15.23], [2.896, 2.785, 23.948], [5.932, 3.232, 16.936], [4.69, 9.765, 19.808], [1.403, 0.396, 15.59], [9.898, 2.784, 23.951], [0.862, 6.313, 18.533], [2.613, 9.171, 19.536], [9.808, 1.777, 16.51], [6.704, 9.718, 14.237], [2.172, 5.392, 12.813], [9.942, 0.928, 20.329], [2.547, 3.328, 15.081], [5.711, 10.246, 16.167], [7.157, 0.9, 16.235], [1.833, 5.435, 15.006], [5.235, 2.291, 18.85], [3.823, 5.547, 17.962], [8.703, 4.175, 18.128], [8.04, 7.997, 14.885], [8.768, 4.372, 13.42], [4.344, 3.028, 15.843], [4.842, 4.886, 14.939], [5.078, 6.789, 16.493], [8.874, 6.992, 16.371], [6.618, 8.666, 16.829], [6.466, 7.015, 14.852], [1.095, 1.073, 18.112], [0.312, 6.866, 12.66], [5.854, 4.078, 19.784], [3.134, 1.168, 20.24]]}, "structure_after_r2SCAN": {"cell_angstrom": [10.5, 10.5, 29.0], "elements": "Si Si Si O O O O O Si O O O O O O O O O Si O Si O O O Si O O O O O Si O Si O O Si Si O Si Si Si O O O Si O O O Si O O Si O Si Si O O O O O O O O Si O O O Si Si O Si Si Hf O O Hf Hf O Hf O O O O O O Hf O Hf O Hf Hf O O Hf Hf O O O O Hf O O Hf O O O O Hf Hf Hf O Hf O O O O O Hf O O O O O Hf O Hf Hf O Hf O O O Hf O Hf O O O O O Hf O O O O O O O O O Nb O Tm Tm O O Nb Nb Nb O Tm O O O O Tm O O", "tags": "101000110010010110110100101010110101100011110110011011010001100101011000122122212221121222221212122211121121112211112121112121221111222221211121111111111111111111111111", "positions_angstrom": [[5.463, 9.384, 10.271], [5.356, 6.507, 5.665], [5.555, 1.574, 8.986], [4.18, 5.397, 5.504], [1.628, 4.806, 5.432], [1.114, 8.47, 7.599], [4.953, 2.343, 10.27], [5.102, 3.629, 12.629], [8.049, 5.33, 5.877], [6.78, 2.412, 8.33], [0.475, 1.378, 12.391], [6.089, 2.103, 5.813], [2.906, 4.525, 7.728], [3.229, 1.838, 12.177], [0.042, 10.028, 5.8], [8.876, 2.836, 12.382], [4.875, 6.234, 12.429], [6.75, 5.894, 5.072], [2.783, 5.606, 8.95], [6.208, 9.245, 11.674], [1.043, 8.726, 6.007], [5.644, 7.981, 9.495], [2.514, 9.02, 5.448], [9.442, 9.755, 8.133], [0.489, 1.753, 9.329], [4.476, 9.098, 7.351], [5.86, 1.151, 12.446], [7.927, 3.803, 6.385], [2.161, 9.932, 12.135], [8.487, 1.21, 6.582], [0.133, 4.675, 10.122], [1.738, 1.039, 10.104], [0.017, 8.71, 8.757], [1.298, 5.752, 9.656], [3.513, 2.834, 5.791], [1.917, 1.008, 11.752], [9.438, 1.444, 11.8], [0.571, 7.324, 5.346], [4.574, 1.642, 6.164], [4.758, 7.742, 8.185], [4.794, 2.236, 11.893], [9.627, 1.39, 10.162], [6.097, 0.126, 9.466], [8.381, 0.28, 12.176], [0.358, 5.767, 5.786], [0.784, 3.304, 9.617], [0.985, 8.938, 10.069], [5.62, 6.753, 7.248], [9.351, 6.058, 8.311], [3.823, 9.579, 10.223], [9.202, 4.858, 9.344], [4.083, 9.208, 5.77], [3.698, 5.287, 10.263], [3.448, 6.032, 11.703], [9.804, 0.37, 7.004], [9.61, 7.428, 9.13], [4.896, 7.964, 5.046], [0.142, 5.61, 7.406], [4.504, 1.344, 7.769], [2.701, 7.49, 11.361], [7.236, 5.112, 12.918], [0.369, 1.413, 7.709], [4.37, 0.25, 5.347], [5.65, 5.059, 13.254], [9.456, 5.36, 5.05], [10.249, 5.008, 11.628], [3.315, 7.041, 8.352], [2.449, 8.997, 10.84], [6.861, 10.382, 12.652], [8.207, 6.273, 7.197], [3.06, 4.377, 6.105], [7.349, 2.369, 6.794], [8.251, 2.667, 16.672], [10.173, 5.302, 23.674], [6.676, 8.109, 23.729], [8.34, 0.395, 19.588], [1.426, 9.26, 23.298], [10.175, 10.552, 23.675], [8.424, 4.009, 23.303], [1.445, 8.906, 17.024], [1.425, 7.79, 21.908], [1.423, 5.266, 21.716], [3.173, 5.302, 23.67], [1.631, 7.691, 14.101], [5.285, 0.24, 17.802], [3.175, 1.426, 22.2], [10.51, 5.399, 14.064], [8.427, 9.259, 23.303], [6.672, 2.859, 23.73], [6.674, 1.423, 22.205], [1.424, 4.01, 23.298], [8.422, 2.538, 21.916], [6.373, 1.078, 20.156], [3.175, 6.676, 22.2], [10.422, 10.293, 16.652], [4.933, 10.515, 21.717], [4.981, 7.959, 18.526], [3.176, 8.112, 23.725], [4.93, 5.266, 21.718], [4.925, 4.01, 23.3], [6.831, 6.676, 20.145], [3.263, 6.629, 20.087], [2.738, 7.432, 18.22], [8.425, 7.789, 21.914], [9.094, 7.501, 13.194], [8.512, 3.862, 14.986], [8.424, 5.263, 21.72], [5.013, 5.923, 19.452], [10.155, 5.718, 17.3], [1.728, 0.366, 19.619], [4.927, 7.79, 21.912], [10.172, 1.424, 22.202], [6.844, 6.09, 17.819], [6.992, 9.255, 19.635], [3.597, 2.601, 17.207], [4.458, 9.246, 15.385], [8.424, 10.514, 21.72], [2.466, 9.012, 15.29], [6.674, 5.3, 23.677], [9.167, 9.626, 18.184], [7.874, 1.97, 18.498], [9.471, 9.543, 15.174], [1.423, 10.515, 21.716], [1.603, 2.363, 16.292], [10.178, 8.111, 23.726], [7.713, 7.875, 18.391], [4.928, 9.26, 23.3], [1.422, 2.539, 21.909], [7.932, 5.005, 19.502], [3.127, 7.145, 16.13], [9.174, 6.588, 19.047], [0.926, 4.356, 16.412], [6.676, 6.674, 22.204], [4.925, 2.54, 21.91], [10.174, 6.675, 22.202], [6.675, 10.55, 23.679], [3.176, 10.552, 23.668], [5.005, 1.417, 15.066], [3.173, 2.862, 23.724], [6.172, 3.254, 16.778], [4.989, 9.802, 19.622], [1.672, 0.448, 15.354], [10.175, 2.862, 23.727], [1.142, 6.394, 18.294], [2.897, 9.264, 19.339], [10.054, 1.818, 16.279], [6.921, 9.721, 14.116], [2.369, 5.406, 12.692], [10.221, 1.005, 20.104], [2.811, 3.366, 14.89], [5.97, 10.31, 16.01], [7.43, 0.954, 16.023], [2.126, 5.482, 14.9], [5.409, 2.359, 18.717], [4.108, 5.579, 17.763], [8.998, 4.211, 17.964], [8.276, 8.034, 14.747], [8.981, 4.484, 13.356], [4.601, 3.076, 15.681], [5.063, 4.965, 14.798], [5.363, 6.857, 16.332], [9.13, 7.067, 16.237], [6.891, 8.704, 16.642], [6.732, 7.024, 14.67], [1.357, 1.12, 17.881], [0.542, 6.891, 12.529], [6.137, 4.143, 19.59], [3.426, 1.283, 19.996]]}, "notes_on_the_results": {"known_limit": "Where our DFT code holds a lanthanide's 4f shell in the core, it uses pslibrary's PAW files with an added f projector. That projector was set by agreement with VASP, so a repeat in VASP isn't wholly independent. "}, "run_times": ["melt and quench of 2 cells with the learned potential PET-MAD, 64 runs (168 atoms): 2,195 to 6,364 s each on 4 vCPUs (AMD EPYC, Intel Xeon).", "r²SCAN relaxation in our DFT code, 128 runs (168 atoms): 156 to 834 s each on 16 vCPUs (AMD EPYC, Intel Xeon).", "HSE06 single point in our DFT code, 4 runs (168 atoms): 662 to 961 s each on 16 vCPUs (AMD EPYC)."]}